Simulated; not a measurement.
{"formula": "WSe2", "space_group": "P6_3/mmc", "property": "point defect", "of": {"defect": "Sc on W's site"}, "method": {"name": "r²SCAN+rVV10 supercell at one k-point, searched from several starting structures in PBEsol, corrected for its size, and set against HSE06's band edges, with the energies of the states that are stable or nearly so from a larger supercell of 114 atoms", "program": "VASP 6.6.1, with our DFT code for the band edges and the permittivity, and pydefect 0.10.1 for the correction", "known_error": "This sort of defect wasn't checked systematically, but donors' levels deeper than 0.1 eV were 0.4 eV from measured ones on average, and anion vacancies' 0.6 eV; formation energies were 0.5 eV off for Schottky and Frenkel pairs, nearly all in halides, and a like calculation of neutral oxygen vacancies was 0.8 eV off; those tests had no larger supercell. This method failed a later check on 3d metals on a host atom's site, though it would have passed without the cases in Ge. It missed 8 of 35 measured levels, and we allowed at most a fifth. With each missed one put at a band edge, it was off by 19% of the gap on average, and a guess of mid-gap by 23%. That leaves out 10 more, which it hadn't been run for. Of the 19 in hosts other than Ge it missed 1, and was off by 10%, against that guess's 24%."}, "notes": ["Charges from +1 to −2 were calculated, in a supercell of 54 atoms whose images lie 9.9 Å apart. There, at one mean-value k-point, away from Γ, VASP relaxed 15 defect structures with PBEsol, and then, with r²SCAN+rVV10, the best at each charge that the defect held. A relaxation stops, often at its first step in the second functional, once it is predicted to gain under 4 meV more in the first or 8 meV in the second, and that gain is counted. One that runs out of steps may have up to 50 meV left. The size correction (after Kumagai and Oba) uses a static permittivity of 6.4 to 14.6 by axis.", "The remaining notes are on the crystal's structure and ground state.", "The gap in r²SCAN+rVV10 is typically 20 to 30% too narrow, by our tests."], "caution": "Some of these results are doubtful; see the notes after them.", "structure": {"cell": {"a": 3.3, "c": 13.149}, "sites": [["W", "2c", "1/3", "2/3", 0.25], ["Se", "4f", "1/3", "2/3", 0.6233]], "relaxed_in": "r²SCAN+rVV10", "starting_structure": "a measured one from the Crystallography Open Database"}, "values": {"host_band_gap_eV": 1.5, "stable_charges": [0, -1, -2], "further_charges_may_be_stable": true, "transition_levels": [{"charges": "0/-1", "above_valence_band_eV": 0.43, "below_conduction_band_eV": 1.07}, {"charges": "-1/-2", "above_valence_band_eV": 0.82, "below_conduction_band_eV": 0.68}], "formation_energy_with_fermi_level_at_valence_band_top_eV": {"+1": 2.69, "0": 2.39, "-1": 2.82, "-2": 3.63}, "formation_energy_with_fermi_level_in_mid_gap_eV": 2.07, "growth_for_these_energies": {"favours_the_defect": "most", "chemical_potentials_from_elements_at_0_K_eV": {"Sc": -4.94, "W": -1.84}, "in_equilibrium_with": ["elemental Se", "solid Sc₂Se₃ from the Materials Project"]}, "unpaired_electrons": {"0": null, "-1": null, "-2": 1}, "capture_of_a_carrier": {"charge_before": 0, "captures": "electron", "zero_phonon_line_eV": 1.07, "relaxation_energy_eV": 0.03, "mean_phonon_energy_meV": null, "huang_rhys_factor": null, "classical_barrier_to_nonradiative_capture_eV": null, "emission_peak_if_radiative_eV": 1.04, "emission_width_at_300_K_eV": 0.1}}, "ground_state": {"method": "r²SCAN+rVV10", "program": "our DFT code", "energy_above_hull_meV_per_atom": 0, "magnetic_order": "none"}, "notes_on_the_results": {"notes": ["Aligned by the mean electrostatic potential, HSE06's valence-band top lies 0.18 eV below r²SCAN+rVV10's, and its conduction-band bottom 0.20 eV above r²SCAN+rVV10's, whose gap is 1.12 eV with the supercell's settings. These values leave out spin–orbit coupling, which narrows the ground state's gap by 0.08 eV. Unless it is said below, a deep level stays put while those edges move, so its depth changes by that edge's shift.", "With r²SCAN+rVV10, VASP also relaxed the states that are stable or nearly so in a larger supercell, of 114 atoms whose images lie 14.4 Å apart, and corrected them likewise. That changed their energies by −0.03 eV at +1, −0.12 eV at 0, −0.09 eV at −1 and −0.20 eV at −2. The results include those changes, while the structures, the relaxation that follows a capture and any other state's energy are the first cell's. Counting from the valence-band top, the first cell alone gave (0/−1) at 0.40 eV; (−1/−2) at 0.93 eV. A still larger cell might move (−1/−2) by up to as much again, either way.", "No positive state was found to be stable in the gap (though the crossing (+1/0) lies only 0.31 eV inside the valence band).", "At a charge of −1, with two unpaired electrons and 82% of the atoms' spin on five W and one Sc, it has 6 Se at 2.59 to 2.62 Å, where W had 6 Se at 2.53 Å. At a charge of 0, with one unpaired electron and 89% of the atoms' spin on six W, it has 6 Se at 2.58 to 2.62 Å, where W had 6 Se at 2.53 Å. At a charge of −2, with one unpaired electron and 77% of the atoms' spin on five W and one Sc, it has 6 Se at 2.60 Å, where W had 6 Se at 2.53 Å.", "At a charge of 0 the defect can capture an electron from the conduction-band bottom, which frees 1.07 eV. The atoms then move, by 1.1 amu^½ Å in mass-weighted distance, and give 0.03 eV to phonons, so the emission peaks at 1.04 eV. They relax too little within the cell for the phonons' energy to be told from noise, but by a classical estimate the band is 0.10 eV wide at half its height at 300 K. As it came, that energy is 22 meV, for a Huang–Rhys factor of 1.5, which is only for information. The two states' parabolas cross 7.8 eV up, which is the classical barrier to capture without light. Any error in HSE06's gap passes into these energies. With so little relaxation the barrier can't be told from noise either. In our tests in GaN, this method's emission peaks were 0.15 to 0.9 eV too low.", "Where Sc has a partly filled d or f shell, its levels are less sure, since r²SCAN misplaces such a shell. The spin isn't settled, since in the first supercell, with three unpaired electrons the charge of 0 lies only about 0.04 eV higher than with one; and with no unpaired electrons the charge of −1 lies only about 0.01 eV higher than with two.", "At a charge of +1, where it isn't stable, the last carriers may be the band's own, which only so small a cell holds near the defect. No charge more negative than −2 was calculated, though it may reach one, so a level may be missing, and the formation energy too high. This Sc has three valence electrons fewer than the W that it replaces, so the defect could take electrons as far as a charge of −3, and may well have further acceptor levels. Each charge's spin was chosen at a k-point that splits degenerate levels, and in PBEsol unless another came close there, so a higher one may be the true one. Only the nearest neighbours are listed, so longer bonds may be left out.", "The functionals r²SCAN+rVV10, HSE06 and DD-RSH-CAM agree that this defect can turn negative (an acceptor level), and that it is stable at a charge of 0, −1 and −2. A level counts here however deep it is, and needn't dope the crystal. Further charges may be stable in each. Of the levels that can be compared, (−1/−2) differs most: r²SCAN+rVV10, HSE06 and DD-RSH-CAM put it 55%, 59% and 60% of the way up their gaps, and differ by 5% of the gap. These results aren't independent: each hybrid starts from r²SCAN+rVV10's structures and spins and tries no other charge, and r²SCAN+rVV10 takes HSE06's band edges.", "Across a series of dopants on W's site in this crystal, r²SCAN+rVV10, HSE06 and DD-RSH-CAM mostly agree on the trend of the levels that all three give as values. Among 15 dopants, 109 pairs of those levels have the same charges and lie at least 5% of the gap apart in some functional, and all three put 108 of these pairs in the same order. That leaves out any level that one of them doesn't settle, on which they may agree less. On whether a dopant can turn positive, negative, both or neither anywhere in the gap, they agree for 13 of the 15 whose stable charges all three give."]}, "run_times": {"this_property": ["Our DFT code, r²SCAN single point, 2 runs (6 atoms): 4 s (363 k-points) and 6 s (98 k-points) on 4 vCPUs.", "Our DFT code, r²SCAN single point with band energies, 3 runs (6 atoms): from 4 s (98 k-points, bands at 27 k-points) to 15 s (243 k-points, bands at 4 k-points) on 4 vCPUs, summing to 28 s.", "Our DFT code, HSE06 single point with band energies (6 atoms, 128 k-points, bands at 3 k-points): 21 s on 16 vCPUs (AMD EPYC).", "Our DFT code, r²SCAN DFPT Γ-point phonons, permittivity and Born charges with their ground state (6 atoms, 128 k-points, further k-points of its own for the field's response): 44 s on 4 vCPUs (AMD EPYC 9R45).", "pydefect, finite-size charge corrections, 21 runs: 2 to 3 s each on 4 vCPUs, summing to 57 s.", "Its runs, timed or not, include those on the perfect crystal, and any on an element, but not those behind its hull of competing phases."]}}